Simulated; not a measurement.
{"formula": "LaMoO4F", "space_group": "C2/m", "property": "dielectric response", "method": {"name": "r²SCAN perturbation theory, at 0 K", "program": "dft", "known_error": "In our tests against measurements, in r²SCAN, electronic permittivities under 5, in transition metals' compounds, were typically 10% off (4 crystals), and static ones under 20 were 4% off (85, mostly measured at room temperature)."}, "notes": ["The indices and the reflectance, at normal incidence, hold well below the gap and above the vibrations, and the polarisability is by Clausius and Mossotti's relation. A single permittivity is a mean over directions, and the single index and the reflectance follow from the mean electronic permittivity. The principal indices are listed lowest first, and the birefringence is their spread.", "Tensors have x along a and y in the plane of a and b, and a Born tensor is that of the atom at its site's listed position, with a row for each direction of the field. An element's sites are numbered in the structure's order.", "The listed frequencies are harmonic, at Γ and transverse, with each degenerate set given once. Stability away from Γ wasn't calculated.", "The remaining notes are on the crystal's structure and ground state.", "In a wide-gap oxide of Ti, V, Nb, Ta, Mo or W, the gap in r²SCAN is typically 0 to 15% below the measured edge of absorption, by our tests."], "structure": {"cell": {"a": 9.975, "b": 7.667, "c": 7.151, "beta": 107.74}, "sites": [["La", "4i", 0.2054, 0, 0.1101], ["Mo", "4i", 0.3501, 0, 0.7249], ["O", "4i", 0.2674, 0, 0.4719], ["O", "4i", 0.4671, 0, 0.2251], ["O", "8j", 0.2033, 0.3195, 0.157], ["F", "4i", 0.013, 0, 0.8248]], "relaxed_in": "r²SCAN", "starting_structure": "a calculated one from the Alexandria database"}, "values": {"static_permittivity": 8.35, "electronic_permittivity": 3.01, "ionic_permittivity": 5.33, "refractive_index": 1.74, "principal_refractive_indices": [1.707, 1.732, 1.769], "birefringence": 0.061, "reflectance_below_the_gap": 0.072, "electronic_polarisability_Å3_per_formula_unit": 12.5, "static_permittivity_tensor": [[8.74, 0, 0], [0, 7.95, 0], [0, 0, 8.35]], "electronic_permittivity_tensor": [[3.03, 0, -0.05], [0, 2.92, 0], [-0.05, 0, 3.1]], "born_charges_e": [{"site": "La", "mean": 4.65, "tensor": [[4.93, 0, 0.26], [0, 4.38, 0], [0.12, 0, 4.66]]}, {"site": "Mo", "mean": 4.01, "tensor": [[4.04, 0, -0.24], [0, 3.6, 0], [-0.1, 0, 4.41]]}, {"site": "O1", "mean": -1.74, "tensor": [[-0.56, 0, -0.13], [0, -0.61, 0], [-0.3, 0, -4.05]]}, {"site": "O2", "mean": -1.7, "tensor": [[-3.68, 0, -0.8], [0, -0.52, 0], [-0.56, 0, -0.89]]}, {"site": "O3", "mean": -1.92, "tensor": [[-1.3, 0.93, 0.67], [0.81, -3.05, -0.89], [0.71, -0.68, -1.42]]}, {"site": "F", "mean": -1.39, "tensor": [[-2.12, 0, -0.44], [0, -0.74, 0], [-0.59, 0, -1.29]]}], "infrared_active_frequencies_cm-1": [56, 120, 139, 140, 141, 172, 204, 271, 276, 297, 313, 317, 332, 407, 772, 816, 897, 952], "permittivity_that_each_adds": [0.0, 0.04, 1.05, 1.14, 0.97, 0.03, 0.36, 0.33, 0.02, 0.09, 0.37, 0.0, 0.04, 0.15, 0.3, 0.25, 0.2, 0.02], "other_optical_frequencies_cm-1": [36, 68, 80, 89, 105, 110, 128, 164, 177, 198, 270, 294, 305, 326, 338, 362, 376, 810, 829, 862, 956], "highest_polar_longitudinal_frequency_cm-1": 990}, "ground_state": {"method": "r²SCAN", "program": "dft", "energy_above_hull_meV_per_atom": 29, "magnetic_order": "none"}, "notes_on_the_results": {"notes": ["Of the 5.33 that the ions add to the mean permittivity, 1.14 comes from the vibration at 140 cm⁻¹ (kinetic energy 44% La, 25% Mo and 25% O), 1.05 from that at 139 cm⁻¹ (43% La, 26% Mo and 26% O) and 0.97 from that at 141 cm⁻¹ (49% F, 32% La and 15% O). The polar vibrations' mean frequency, weighted by what each adds and taken over inverse squares, is 170 cm⁻¹.", "The lowest optical vibration's kinetic energy is 88% F, and the highest one's 100% O.", "The structure's symmetry forbids piezoelectricity.", "The remaining notes are on the crystal's structure and ground state.", "Another structure of this formula, one built by analogy with a form of SmMoO₄F, in space group P2_1/c, lies 19 meV per atom below the crystal."]}, "run_times": {"this_property": ["r²SCAN DFPT Γ-point phonons, permittivity and Born charges with their ground state (14 atoms, 45 k-points, further k-points of its own for the field's response): 29 s on 16 vCPUs (AMD EPYC)."]}}